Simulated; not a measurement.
{"formula": "Ba3Rh2Sn2", "space_group": "Pbcm", "property": "relaxed structure and formation energy", "method": {"name": "r²SCAN", "program": "dft", "known_error": "On alloys and other crystals with few anions or none in our tests, it missed measured formation enthalpies by 0.05 eV per atom and volumes by 1.5% on average. Its competing phases and elements may have used any of our builds. Put on one zero, their energies agreed within 0.13 meV per atom in nine of ten, but about one magnetic run in fifty ended in another state."}, "notes": ["A learned potential took the relaxation's first steps, and DFT finished it. No distortion of lower symmetry was looked for, except any that an order of spins or orbitals brings, so the crystal may be unstable against one.", "The values with spin–orbit coupling rest on a further run, with no atom moved. All the others leave it out.", "The hull is built from a list of measured and predicted phases of these elements, in the same method. Most of those were relaxed by a learned potential and then loosely by DFT, which in a few left the potential's cell as it was.", "In our tests the cohesive energies of 22 transition metals missed by 0.4 eV per atom on average, and a compound carries its elements' errors in proportion.", "The states at the Fermi level are averaged over about 0.1 eV.", "A label such as Ba1 counts that element's sites, in the structure's order.", "The formation energy is relative to bcc Ba, fcc Rh and grey Sn.", "Our list of phases has no other structure of this formula, so none was compared.", "r²SCAN puts grey tin, the reference for Sn, about 0.1 eV per atom too far below white tin, the metal (against the real difference in Mehl et al., arXiv:2010.07168). So a metal's formation energy can be about 0.1 eV too high for each Sn atom, as our fit to measured intermetallics also finds, with a wide scatter. That changes its energy above the hull only where elemental Sn is a competing phase."], "structure": {"cell": {"a": 6.578, "b": 8.82, "c": 14.497}, "sites": [["Ba", "4d", 0.1521, 0.2278, 0.25], ["Ba", "8e", 0.344, 0.602, 0.5916], ["Rh", "8e", 0.1224, 0.5313, 0.0867], ["Sn", "4c", 0.1127, 0.25, 0], ["Sn", "4d", 0.3224, 0.5852, 0.25]], "relaxed_in": "r²SCAN", "before_relaxation": {"source": "a calculated one from the Alexandria database", "space_group": "Pbcm", "cell": {"a": 6.586, "b": 8.866, "c": 14.682}, "sites": [["Ba", "4d", 0.1494, 0.2299, 0.25], ["Ba", "8e", 0.3483, 0.6039, 0.5937], ["Rh", "8e", 0.1224, 0.5304, 0.0879], ["Sn", "4c", 0.1125, 0.25, 0], ["Sn", "4d", 0.3249, 0.5858, 0.25]]}}, "values": {"formation_energy_eV_per_atom": -0.618, "energy_above_hull_meV_per_atom": 15, "cohesive_energy_eV_per_atom": 3.98, "band_gap_eV": 0.0, "states_at_fermi_level_per_eV_per_atom": 0.56, "unenhanced_sommerfeld_coefficient_mJ_per_K2_per_mol_of_atoms": 1.32, "density_g_per_cm3": 6.75, "volume_Å3_per_atom": 30.04, "magnetic_order": "none", "formation_energy_with_spin_orbit_eV_per_atom": -0.619, "band_gap_with_spin_orbit_eV": 0.0, "states_at_fermi_level_with_spin_orbit_per_eV_per_atom": 0.56, "dimensions_of_bonding": 3, "is_polar": false, "nearest_neighbours_Å": {"Rh–Sn": 2.75, "Ba–Rh": 3.03, "Ba–Sn": 3.35}, "neighbours": {"Ba1": "5 Sn at 3.35 to 3.68 Å, 4 Rh (2 at 3.44 and 2 at 3.58 Å) and 6 Ba (2 at 3.91, 2 at 4.26 and 2 at 4.30 Å)", "Ba2": "4 Rh at 3.03 to 3.70 Å, 5 Sn at 3.53 to 4.03 Å and 5 Ba at 3.73 to 4.30 Å", "Rh": "3 Sn (1 at 2.75, 1 at 2.77 and 1 at 2.78 Å), 6 Ba at 3.03 to 3.70 Å and 1 Rh at 3.04 Å", "Sn1": "4 Rh (2 at 2.77 and 2 at 2.78 Å) and 6 Ba (2 at 3.53, 2 at 3.64 and 2 at 3.70 Å) [2 more Ba at 4.03 Å]", "Sn2": "2 Rh at 2.75 Å (119° apart) and 7 Ba at 3.35 to 3.68 Å"}, "lowest_mixture_of_other_formulas": [{"formula": "BaRhSn", "space_group": "P2_1/c", "share_of_atoms": 0.429, "formation_energy_eV_per_atom": -0.675, "structure_is_from": "OQMD"}, {"formula": "Ba2Rh2Sn", "space_group": "C2/c", "share_of_atoms": 0.357, "formation_energy_eV_per_atom": -0.501, "structure_is_from": "OQMD"}, {"formula": "Ba2Sn", "space_group": "Pnma", "share_of_atoms": 0.214, "formation_energy_eV_per_atom": -0.769, "structure_is_from": "the Materials Project"}], "energy_above_that_mixture_meV_per_atom": 15}, "notes_on_the_results": {"notes": ["No lower state came from starting with parallel or opposed spins."]}, "run_times": {"relaxation_and_ground_state": ["The learned potential PET-MAD, first guess at the structure, which DFT may not use (28 atoms): 12 s on 4 vCPUs (AMD EPYC).", "r²SCAN single point (28 atoms, 12 k-points, spin-polarised): 93 s on 4 vCPUs (Intel Xeon).", "r²SCAN single point, 10 runs: from 13 s (28 atoms, 120 k-points) to 48 s (28 atoms, 48 k-points, spin-polarised, light settings) on 16 vCPUs, summing to 4.9 min.", "r²SCAN relaxation (28 atoms, 48 k-points, 6 steps): 63 s on 16 vCPUs (Intel Xeon).", "r²SCAN single point with band energies (28 atoms, 60 k-points, bands at 80 k-points): 69 s on 16 vCPUs (Intel Xeon).", "r²SCAN single point with density of states (28 atoms, 30 k-points, 240-point k-mesh for the density of states): 44 s on 16 vCPUs (Intel Xeon).", "r²SCAN+SOC single point with density of states (28 atoms, 30 k-points, 240-point k-mesh for the density of states): 66 s on 16 vCPUs (AMD EPYC).", "Together these used 2.5 vCPU-hours."]}}